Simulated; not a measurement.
{"title": "Diffusion of Zn through Ti₂AlC, by Al vacancies", "series": ["Guests in Ti₂AlC, on the Al site", "Zn in conducting carbides, on a metal's site"], "method": "Plane-wave PAW DFT in our DFT code, in a neutral periodic cell of the ideal crystal, of fixed size, at 0 K, with no zero-point energy or spin–orbit coupling. The learned potential PET-OMat-S 1.0 proposed starting structures, and gives none of the values. r²SCAN relaxed them with quicker settings: a 2×2×2 k-mesh, a smearing of 0.2 eV, coarser grids, larger cores for a host's late metals, and plane waves that fade out around 390 eV. r²SCAN's energies are single points at those structures, on a 6×6×5 mesh (interpolated from a coarser one) with that cutoff at 390 eV and a search for lower electronic and magnetic states, and are extrapolated from a smearing of 0.1 eV to none. PBEsol, RPBE and optB86b-vdW gave single points on the coarse mesh, with spin only where r²SCAN has moments and with those structures stretched to each one's own lattice, and take r²SCAN's correction for the mesh.", "search": "The potential found 8 forms and tried 36 paths between them. r²SCAN then made 4 relaxations, screened the saddles that could matter by single points, and made 4 climbing-image elastic bands, from bent starts. No saddle's vibrations were calculated. The search allows one vacancy, within 6.1 Å of the guest, and at most one host atom on a wrong site, so it leaves out clusters of vacancies. This is diffusion through the perfect lattice, while in a real film grain boundaries are often much faster.", "definitions": "The migration barrier is the highest saddle of the lowest path found on which the guest can travel without end, over the defect's lowest form. The pair has to travel as a whole, so the vacancy must also get round the guest, or leave it and come back. A binding energy is positive where the two attract. The activation energies are the highest saddle over the lone guest on its site, with and without the cost of making the vacancy, and hold at low temperature while few guests are paired. But where a vacancy costs less than the binding energy, most guests on these sites are paired in equilibrium, so the one with equilibrium vacancies counts from the pair, and equals the migration barrier. Clusters aren't allowed for. A guest that prefers another sort of site has to pay that difference too. A removed host atom joins its own pure element (hexagonal close-packed Ti; face-centred cubic Al; diamond), so energies for different sites aren't for one equilibrium. A relaxation volume is by how much the defect would swell the crystal at a fixed shape (which the bulk modulus also assumes), and directions are on the conventional cell's three axes.", "known_errors": "Against measurements, the main method's activation energies with equilibrium vacancies, taken at a pure element's chemical potential or midway between the two and not at these records' narrower limits, were 51% off on average (2.25 eV, and at worst 101% too high, for Mo in MoSi₂) for 10 cases in TiC, ZrC, NbC, NiAl, MoSi₂, TiSi₂, CoSi₂ and TiN, and 9 were too high. That misses our mark for the values. The other functionals erred alike. The cell's size and the search's limits explain a part. The rest, which wasn't tested, is probably that real samples are off stoichiometry, and diffuse by clusters of defects or along boundaries. So diffusion in a real film may be many decades faster. The barrier wasn't checked apart from the other terms. In tests, a final mesh 1.6 times as dense moved 9 barriers by 0.01 eV on average (0.4% of their size, and 0.03 eV at most), and 21 vacancies' formation energies by 0.03 eV on average (1.4% of their size, and 0.13 eV at most). Cells of twice the size moved 14 barriers by 0.09 eV on average (3.0% of their size, and 0.39 eV at most), and 12 vacancies' formation energies by 0.07 eV on average (2.3% of their size, and 0.29 eV at most). VASP in our DFT code's place moved 7 barriers by 0.01 eV on average (0.3% of their size, and 0.02 eV at most), and 4 vacancies' formation energies by 0.01 eV on average (0.3% of their size, and 0.02 eV at most). The search can miss a lower path or form. Of 53 routes that a test searched again, twice as hard and with other potentials, 4 ended with a saddle or a resting form over 0.1 eV lower, and 2 with one that much higher, by up to 23% of the barrier. Binding energies are less sure in proportion. The denser mesh moved 7 of them by 0.03 eV on average (9% of their size, and 0.06 eV at most), and the larger cells moved 10 by 0.04 eV (10%, and 0.14 eV at most).", "host": {"name": "Ti₂AlC", "structure": "layered MAX phase", "space_group": "P6_3/mmc (194)", "r²SCAN lattice constants, Å": [3.055, 3.055, 13.717], "r²SCAN bulk modulus, GPa": 147, "supercell": "128 sites, at least 12.22 Å from their images", "formation energy, eV per atom": {"r²SCAN": -0.83, "PBEsol": -0.77, "RPBE": -0.74, "optB86b-vdW": -0.77}, "r²SCAN mean Bader charges, e": {"Ti": 1.45, "Al": -0.82, "C": -2.07}}, "values": {"migration barrier, eV": {"r²SCAN": 0.88, "PBEsol": 0.88, "RPBE": 0.82, "optB86b-vdW": 0.82}, "vacancy's formation energy, eV": {"against pure Al": {"r²SCAN": 3.05, "PBEsol": 3.01, "RPBE": 2.76, "optB86b-vdW": 3.0}}, "activation energy with equilibrium vacancies, eV": {"against pure Al": {"r²SCAN": 3.86, "PBEsol": 3.82, "RPBE": 3.51, "optB86b-vdW": 3.75}}, "binding energy of the lowest pair, eV": {"r²SCAN": 0.07, "PBEsol": 0.08, "RPBE": 0.07, "optB86b-vdW": 0.06}, "activation energy at a fixed concentration of vacancies, eV": {"r²SCAN": 0.81, "PBEsol": 0.8, "RPBE": 0.75, "optB86b-vdW": 0.75}, "r²SCAN binding energy of a pair 5.29 Å apart, eV": 0.01, "the path's highest hop that moves the guest": {"in which": "the guest moves 3.2 Å", "its top over the lowest pair, eV": {"r²SCAN": 0.59, "PBEsol": 0.58, "RPBE": 0.56, "optB86b-vdW": 0.55}}, "directions": "That barrier is for travel within the (0 0 1) plane or any equivalent. No way in all three dimensions was established. A vacancy that goes further than 6.1 Å from the guest wasn't tried, and might open more directions at that barrier.", "agreement": "r²SCAN, PBEsol, RPBE and optB86b-vdW put the migration barrier from 0.82 to 0.88 eV, a spread of 7% of r²SCAN's value."}, "rates": {"about": "Each is log₁₀ of a rate in s⁻¹, as ν exp(−E/kT) with that functional's energy. ν is 3.9 THz, the frequency in a sine-shaped well of the limiting hop's r²SCAN height, length and mass. That leaves out the entropy and the number of equivalent hops, which can add two or more decades, and an error of 0.1 eV is 0.75 decades at 400 °C.", "one pair's passages over the highest saddle": {"100 °C": {"r²SCAN": 0.7, "PBEsol": 0.7, "RPBE": 1.5, "optB86b-vdW": 1.6}, "400 °C": {"r²SCAN": 6.0, "PBEsol": 6.0, "RPBE": 6.4, "optB86b-vdW": 6.5}, "800 °C": {"r²SCAN": 8.5, "PBEsol": 8.5, "RPBE": 8.7, "optB86b-vdW": 8.8}}}, "the lowest form, in r²SCAN": {"form": "The guest is on a site of Al, 0.08 Å from its centre. Empty site: Al (3.1 Å from the guest).", "guest's nearest atoms' distances, Å": {"Ti": [2.85, 2.85, 2.86, 2.86, 2.89, 2.89], "Al": [2.97, 3.01, 3.03, 3.1, 3.17]}, "guest's Bader charge, e": -1.07, "guest's Bader volume, Å³": 23.6, "guest's moment, μB": 0.0, "relaxation volume, Å³": -0.4, "atoms around the guest (x y z from it, Å)": "Ti 0.05 1.71 2.28; Ti 0.05 1.71 -2.28; Ti -1.48 -0.93 2.27; Ti -1.48 -0.93 -2.27; Ti 1.57 -0.89 -2.26; Ti 1.57 -0.89 2.26; Al -1.47 2.58 0.00; Al -3.01 -0.05 0.00; Al 1.58 2.58 0.00; Al -1.50 -2.71 0.00; Al 3.17 0.02 0.00"}, "the highest saddle, in r²SCAN": {"on a hop in which": "an atom of Al moves 3.16 Å", "that atom's nearest atoms' distances, Å": {"Al": [2.58, 2.97], "Ti": [2.68, 2.68, 3.02, 3.02, 3.08, 3.08]}, "guest's nearest atoms' distances, Å": {"Ti": [2.85, 2.85, 2.86, 2.86, 2.91, 2.91], "Al": [2.99, 2.99, 3.07, 3.07, 3.13]}, "guest's moment, μB": 0.0, "relaxation volume, Å³": 1.6, "atoms around the guest (x y z from it, Å)": "Ti 1.47 -0.91 2.27; Ti 1.47 -0.91 -2.27; Ti -0.06 1.73 -2.28; Ti -0.06 1.73 2.28; Ti -1.61 -0.90 2.25; Ti -1.61 -0.90 -2.25; Al 2.99 -0.01 0.00; Al 1.48 2.59 0.00; Al -1.56 2.65 0.00; Al 1.51 -2.68 0.00; Al -3.12 0.27 0.00"}, "path": {"about": "Energies here are r²SCAN's with the quicker settings, over form A, which is the lowest with the final ones. These hops can be repeated without end, and each round advances the guest by 2.65 Å along [1 2 0] on average.", "forms": {"A": {"energy, eV": 0.0, "form": "The guest is on a site of Al, 0.08 Å from its centre. Empty site: Al (3.1 Å from the guest)."}, "B": {"energy, eV": 0.05, "form": "The guest is on a site of Al, 0.02 Å from its centre. Empty site: Al (5.3 Å from the guest)."}}, "hops": [{"from": "A", "to": "B", "in which": "an atom of Al moves 3.16 Å", "top, eV": 0.87}, {"from": "B", "to": "A", "in which": "an atom of Al moves 3.16 Å", "top, eV": 0.87}, {"from": "A", "to": "A", "in which": "an atom of Al moves 3.11 Å", "top, eV": 0.68}, {"from": "A", "to": "A", "in which": "the guest moves 3.2 Å", "top, eV": 0.57}]}, "run_times": ["r²SCAN relaxation of the perfect supercell, in our DFT code (128 atoms): 74 s on 16 vCPUs (AMD EPYC).", "r²SCAN single points at the full cutoff, on the fine mesh with a search for lower electronic states, and on the coarse mesh, in our DFT code, 2 runs (127 to 128 atoms): 352 to 357 s each on 32 vCPUs (AMD EPYC).", "single points in PBEsol, RPBE, optB86b-vdW, in our DFT code, 2 runs (127 to 128 atoms): 167 to 175 s each on 8 vCPUs (AMD EPYC).", "relaxations of a reference crystal or molecule in each functional, in our DFT code, 10 runs (1 to 8 atoms): 4 to 49 s each on 8 vCPUs (AMD EPYC, Intel Xeon).", "a search for forms and paths with the learned potential PET-OMat-S 1.0, which only proposes structures (127 atoms): 509 s on 8 vCPUs (AMD EPYC).", "a stretch of the search for the lowest path, which is many r²SCAN relaxations and elastic bands, in our DFT code (127 atoms): 94 s on one H100.", "r²SCAN single points at the full cutoff, on the fine mesh with a search for lower electronic states, and on the coarse mesh, in our DFT code, 7 runs (127 to 128 atoms): 38 to 112 s each on one H100.", "single points in PBEsol, RPBE, optB86b-vdW, in our DFT code, 2 runs (127 to 128 atoms): 13 to 61 s each on one H100.", "a search for single sites' forms with the learned potential PET-OMat-S 1.0, which only proposes structures, 2 runs (127 to 128 atoms): 63 to 171 s each on 4 vCPUs (Intel Xeon).", "r²SCAN relaxations of one site, in our DFT code, 2 runs (127 to 128 atoms): 98 to 197 s each on 8 vCPUs (AMD EPYC, AMD EPYC 9755)."]}